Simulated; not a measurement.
{"formula": "Ca2Pd3PtSn4", "space_group": "P-4m2", "property": "optical response and colour of a metal", "method": {"name": "r²SCAN", "program": "dft", "known_error": "In our tests on 21 metals, its reflectance near 633 nm missed the measured one by 4 percentage points in the median, but by 19 to 28 in copper, TiN and AuAl₂, and in an earlier test by 38 in VN."}, "notes": ["The spectrum is that of independent particles, without local fields or spin–orbit coupling. The free electrons' damping isn't calculated, but taken as 0.1 eV. The transitions between bands are smeared by 0.1 eV, and their lifetimes, which would smooth peaks and dips, are left out.", "A reflectance is a flat surface's at normal incidence, and the colour is that of its mirror reflection in daylight. They and ε are means over polarisations. The film is free-standing and has that mean ε, and the sunlight is AM1.5G. The sphere is far smaller than the wavelength, and a value for a range is a mean over photon energy. The dip is the lowest clear local minimum from 390 to 750 nm, and its place is only rough.", "The lowest plasmon is taken as the first energy at which ε₁ rises through zero with an ε₂ under 2, or under 5 if that zero is sharp. The strongest peak of energy loss can lie far higher. Over 8 eV ε₁ often grazes zero, so the plasmon can be many eV wide, and another zero could have counted. Its energy hasn't been tested against measurement."], "structure": {"cell": {"a": 4.523, "c": 10.898}, "sites": [["Ca", "2g", 0, 0.5, 0.2418], ["Pd", "1a", 0, 0, 0], ["Pd", "2g", 0, 0.5, 0.6346], ["Pt", "1b", 0.5, 0.5, 0], ["Sn", "1c", 0.5, 0.5, 0.5], ["Sn", "1d", 0, 0, 0.5], ["Sn", "2g", 0, 0.5, 0.8735]], "relaxed_in": "r²SCAN", "starting_structure": "a calculated one from the Alexandria database"}, "values": {"unscreened_plasma_energy_of_free_electrons_eV": 5.11, "least_unscreened_plasma_energy_over_polarisations_eV": 3.34, "polarisation_of_plasmon_and_onset": "across c", "lowest_plasmon_eV": 12.03, "interband_onset_eV": null, "reflectance_percent": {"450 nm": 44, "550 nm": 63, "633 nm": 72, "650 nm": 72}, "permittivity_at_633_nm": {"ε1": -11, "ε2": 9.7}, "dip_in_reflectance": {"wavelength_nm": 400, "reflectance_percent": 30}, "interband_ε2": {"0.5 eV": 49, "0.75 eV": 61, "1 eV": 34, "1.25 eV": 28, "1.5 eV": 19, "2 eV": 8.8, "3 eV": 4.7, "5 eV": 6.9}, "plasmonic_quality_−ε1/ε2_at_633_nm": 1.2, "colour_CIELAB": {"L*": 84, "a*": -1, "b*": 19, "C*": 19}, "sunlight_absorbed_by_an_opaque_piece_percent": 32, "daylight_through_a_10_nm_film_percent": 45, "width_of_hyperbolic_range_eV": 0.0, "absorption_of_a_small_sphere_in_water_um2_per_um3": {"400 to 700 nm": 35, "700 to 1350 nm": 4.0}, "mean_interband_ε2_from_800_to_2500_nm": 39}, "ground_state": {"method": "r²SCAN", "program": "dft", "energy_above_hull_meV_per_atom": 39, "magnetic_order": "none"}, "notes_on_the_results": {"notes": ["The free electrons' plasma energy is 5.11 eV (5.8 across c and 3.3 along c). The plasmon is given for light polarised across c, where the crystal conducts best. That polarisation's ε₁ first rises through zero at 3.27 eV, but with an ε₂ of 5.4 that is too damped to count as a plasmon. The lowest zero that is sharp, or has little loss, is the plasmon at 12.03 eV. By axis, the lowest plasmons are: none under 8 eV (a zero at 3.27 eV is too damped) across c and 2.92 eV (a zero at 0.47 eV is too damped) along c.", "Up to 8 eV, the mean ε₂ of the transitions between bands has a local peak of 7.6 at 4.5 eV. For light polarised across c, the ε₂ of the transitions between bands is already over 1 at 0.3 eV, the lowest energy that is looked at, so no onset is given. A clear window, in which it stays under 1 just above the plasmon, is looked for only where the plasmon lies under 5 eV.", "At 633 nm, depending on the polarisation, it reflects 73% across c and 69% along c, a contrast of 4 points.", "Between 0.5 and 5 eV, a small sphere of it in water absorbs with its most prominent peak at 2.72 eV, where its cross-section for each volume is 58 μm² per μm³ and ε is −2.6 + 3.8i. The sphere's plasmon needs ε₁ near −3.5 and a small ε₂.", "From 4.37 eV to 4.86 eV, ε₁ is negative for one polarisation and positive for another, and that is the widest of several such stretches. But to count as hyperbolic it has to be larger in size than ε₂ in both, and no such range is 0.05 eV wide. Within that stretch it comes nearest at 4.53 eV, where ε is 0.63 + 7.6i across c and −0.58 + 7.5i along c."]}, "run_times": {"this_property": ["r²SCAN single point with independent-particle optics (10 atoms, 256 k-points, 128-point k-mesh for the optics, 172 bands, k·p interpolation between the k-points): 2.7 min on 4 vCPUs (AMD EPYC)."]}}